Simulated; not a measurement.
{"formula": "Cs2PaPuS4", "space_group": "P2/m", "property": "band gap", "method": {"name": "HSE06, without phonons or spin–orbit coupling", "program": "dft", "known_error": "In our tests HSE06 left no gap in two magnets that are measured to have one of about 1 eV or more."}, "notes": ["The calculation keeps the crystal's symmetry, so it could miss a gap that needs orbitals or charges to order, or atoms to pair.", "The remaining notes are on the crystal's structure and ground state.", "Few compounds of Pa have been made, so a missing competing phase is likelier than usual.", "A partly filled 5f shell has several states in r²SCAN, and a calculation can end in one that is up to 0.1 eV per atom above the lowest, with another gap and another ranking of the magnetic orders.", "The ground state's moments on protactinium and plutonium are the spins alone, without the orbital moments that spin–orbit coupling brings. The real moments on protactinium and plutonium, and their order, may be quite different, or they may vanish.", "r²SCAN puts the filled 5f levels of protactinium and plutonium too high and the empty ones too low, which can close a gap, and then makes its magnetic order unreliable.", "r²SCAN+rVV10 can give a metal moments that are too large, or that the real one lacks, and can choose the wrong order."], "caution": "Some of these results are doubtful; see the notes after them.", "structure": {"cell": {"a": 7.169, "b": 4.078, "c": 8.398, "beta": 106.05}, "sites": [["Cs", "1a", 0, 0, 0], ["Cs", "1e", 0.5, 0.5, 0], ["Pa", "1f", 0, 0.5, 0.5], ["Pu", "1g", 0.5, 0, 0.5], ["S", "2m", 0.2219, 0, 0.6866], ["S", "2n", 0.26, 0.5, 0.3143]], "relaxed_in": "r²SCAN+rVV10", "starting_structure": "a calculated one from the Alexandria database"}, "values": {"band_gap_eV": 0.0}, "ground_state": {"method": "r²SCAN+rVV10", "program": "dft", "energy_above_hull_meV_per_atom": 9, "band_gap_eV": 0.0, "band_gap_with_spin_orbit_eV": 0.0, "magnetic_order": "ferromagnetic", "kind_of_order_is_decided_in_this_method": false}, "notes_on_the_results": {"notes": ["It isn't counted as a half-metal in HSE06: the minority spin has a gap of 3.54 eV, but the Fermi level lies at or beyond its upper edge.", "HSE06's state is the lower of two that were found with the d or f orbitals filled differently, by 30 meV per atom.", "The remaining notes are on the crystal's structure and ground state.", "The magnetic order is undecided, since the lowest states are too close to rank with confidence.", "The magnetic order is in doubt, since the runs that ranked the orders may have filled the orbitals differently."]}, "run_times": {"this_property": ["HSE06 single point with band energies, 2 runs (8 atoms, 72 k-points, bands at 11 k-points, spin-polarised): 20 to 49 min each on 16 vCPUs.", "PBEsol+U single point, 3 runs (8 atoms, 12 k-points, spin-polarised): 20 to 56 s each on 4 vCPUs (Intel Xeon), summing to 1.7 min.", "PBEsol+U search for the lowest filling of the orbitals (8 atoms, 12 k-points, spin-polarised, light settings): 3.8 min on 4 vCPUs (Intel Xeon).", "Together these used 19 vCPU-hours."]}}